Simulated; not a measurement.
{"formula": "MnF2", "space_group": "P4_2/mnm", "property": "relaxed structure and ground state", "method": {"name": "HSEsol", "program": "dft", "in_general": "The crystal is relaxed with density functional theory in a plane-wave PAW code, using HSEsol, a hybrid of PBEsol with a quarter of exact exchange at short range, with spin. DFT starts from a learned potential's guess (PET-MAD or PET-OMat) where that lies near the starting structure, and from the starting structure too where the guess goes far. A few collinear magnetic orders are tried wherever a moment survives, and the relaxation keeps the starting symmetry unless such an order lowers it. All this is at 0 K, for perfectly ordered crystals, without zero-point energy, spin–orbit coupling, a Hubbard U or long-range dispersion forces. Here r²SCAN relaxes each crystal first and searches its magnetic orders. HSEsol then relaxes it again on a coarser k-mesh, and its energy is corrected to the usual mesh by the change that r²SCAN shows between the two. In HSE06, where we tested it, that leaves an error of about 2 meV per atom in an insulator, and up to 20 in a metal. Where both functionals give a crystal no moments and a gap of over 0.15 eV, and r²SCAN shows that the coarser mesh displaces its structure, that is corrected in the same way.", "caveats": ["HSEsol keeps HSE06's screening length, which HSE06's authors chose partly by its agreement with 13 solids' measured band gaps, and this crystal may have been among them."]}, "values": {"volume_Å3_per_atom": 12.8, "density_g_per_cm3": 4.02, "formation_energy_eV_per_atom": -2.921, "band_gap_eV": 4.64, "least_direct_gap_eV": 4.68, "magnetic_order": "antiferromagnetic", "net_spin_moment_μB_per_formula_unit": 0.0, "largest_atomic_spin_moment_μB": 4.23}, "structure": {"cell": {"a": 4.841, "c": 3.276}, "sites": [["Mn", "2a", 0, 0, 0], ["F", "4f", 0.3044, 0.3044, 0]], "relaxed_in": "HSEsol", "starting_structure": "a measured one from the Crystallography Open Database", "before_relaxation": {"space_group": "P4_2/mnm", "cell": {"a": 4.874, "c": 3.311}, "sites": [["Mn", "2a", 0, 0, 0], ["F", "4f", 0.3053, 0.3053, 0]]}}, "measured": ["Measured at an unlisted temperature: a = 4.874 Å and c = 3.311 Å (Baur and Khan, Acta Crystallographica B, 1971; COD 9007535). The relaxed volume is 2.4% smaller. In the measured cell, the relaxed fractional coordinates put every atom within 0.01 Å of its measured place."], "notes_on_the_results": {"notes": ["Relaxed MnF₂: space group P4_2/mnm, 6 atoms in the primitive cell, 12.80 Å³ per atom, 4.02 g/cm³", "Neighbours: Mn has 6 F (2 at 2.08 and 4 at 2.12 Å) [MnF₆ octahedron, angles 79 to 101°]. F has 3 Mn (1 at 2.08 and 2 at 2.12 Å). The shortest Mn–Mn distance is 3.28 Å.", "Formation energy: −2.921 eV per atom, from antiferromagnetic δ-Mn (space group Im-3m, not its usual form) and F₂ molecules.", "Magnetism: antiferromagnetic, with no net moment. Spins are parallel out to 3.28 Å, and opposed in all of the Mn–Mn pairs at 3.79 Å and in none at 4.84 Å. The spins form alternating (100) layers, 2.4 Å apart. The moments within atomic spheres, whose radii are about 0.4 of each atom's shortest bond and so grow with it, are Mn ±4.23 μB. r²SCAN searched the magnetic orders from nine collinear starts, and its best with opposed spins was then relaxed in HSEsol, as were parallel spins. In HSEsol it lies 25 meV per Mn below them. In r²SCAN itself, the best order with opposed spins lies 32 meV per Mn below parallel spins.", "r²SCAN had relaxed the crystal to 13.00 Å³ per atom.", "Band gap (HSEsol): 4.64 eV, indirect, from X to Γ. The least direct gap is 4.68 eV, at Γ. On this structure r²SCAN's gap is 2.96 eV, and its least direct gap is 3.01 eV."]}, "run_times": {"this_calculation": ["r²SCAN single point, 17 runs (spin-polarised): from 3 s (6 atoms, 72 k-points, light settings) to 36 s (6 atoms, 448 k-points) on 4 vCPUs (Intel Xeon), summing to 3.5 min.", "r²SCAN relaxation (6 atoms, 175 k-points, spin-polarised, 5 steps): 17 s on 4 vCPUs (Intel Xeon).", "r²SCAN relaxation (6 atoms, 448 k-points, spin-polarised, 6 steps): 20 s on 16 vCPUs (Intel Xeon).", "HSEsol single point, 4 runs (6 atoms, 64 k-points, spin-polarised): 14 to 51 s each on 16 vCPUs (Intel Xeon), summing to 99 s.", "PBEsol+U single point, 2 runs (6 atoms, 45 k-points, spin-polarised): 1 to 2 s each on 4 vCPUs (Intel Xeon).", "HSEsol relaxation, 2 runs (6 atoms, 64 k-points, spin-polarised, 4 steps): 44 to 57 s each on 16 vCPUs (Intel Xeon).", "r²SCAN single point with band energies, 2 runs (6 atoms, 504 k-points, spin-polarised): 28 s (bands at 29 k-points) and 70 s (bands at 141 k-points) on 4 vCPUs (Intel Xeon).", "HSEsol single point with band energies (6 atoms, 108 k-points, bands at 3 k-points, spin-polarised): 60 s on 16 vCPUs (Intel Xeon).", "Together these used 97 vCPU-minutes."]}}